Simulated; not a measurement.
{"formula": "Sr2SiO4", "space_group": "Pnma", "property": "vacancy", "of": {"defect": "O vacancy", "charge": 0}, "method": {"name": "r²SCAN supercell, relaxed in a fixed cell", "program": "dft", "known_error": "In 25 pure metals the vacancy's energy was 0.3 eV from the measured one on average and up to 1.1 eV off, and O's in twelve oxides 0.8 eV and up to 1.9; no alloy or metallic compound was checked, and of magnetic compounds only two oxides, whose O vacancies were 0.3 and 0.9 eV too high."}, "notes": ["Only the neutral defect was calculated, though in a crystal with a gap a charged one may cost less.", "An element's sites are numbered in the order in which the structure lists them.", "The remaining notes are on the crystal's structure and ground state.", "A real form can lie above another if it is made at high pressure or temperature. DFT can also misrank two forms, as r²SCAN puts rutile above anatase, and hcp Co above bcc.", "The gap in r²SCAN is typically 20 to 30% too narrow, by our tests."], "caution": "The crystal's structure or ground state is in some doubt; see the notes after the results.", "values": {"formation_energy_with_its_atom_put_in_its_element_eV": null, "element_as": null, "change_of_net_moment_muB": null}, "structure": {"cell": {"a": 7.075, "b": 5.603, "c": 9.818}, "sites": [["Sr", "4c", 0.0036, 0.25, 0.1964], ["Sr", "4c", 0.3449, 0.25, 0.925], ["Si", "4c", 0.2788, 0.25, 0.5796], ["O", "4c", 0.0072, 0.25, 0.9262], ["O", "4c", 0.1838, 0.25, 0.4263], ["O", "8d", 0.1986, 0.0121, 0.6553]], "relaxed_in": "r²SCAN", "starting_structure": "a calculated one from the Materials Project"}, "ground_state": {"method": "r²SCAN", "program": "dft", "energy_above_hull_meV_per_atom": 6, "magnetic_order": "none"}, "notes_on_the_results": {"notes": ["Its energy isn't settled. The crystal itself has a lower form, into which the defect lets it relax. With the atom put back, the supercell of 112 atoms relaxes to 2 meV per atom under the crystal, or 0.25 eV in all. There O has moved furthest, by 0.38 Å, and to within 0.1 Å the space group is P2_1. In a supercell of 112 atoms that repeats every 12.1 Å, the calculation gave 6.18 eV for the vacancy on O3, against O₂ molecules. The vacancy is set against the supercell relaxed without it, which lies 0.25 eV under the undistorted crystal. A lone vacancy's energy in this crystal may be very different, so nothing here counts as a value. A learned potential (PET-OMat) finds the crystal itself ready to distort, as DFT does, so DFT started from the undistorted crystal. Other minima weren't looked for, and one may be lower.", "The remaining notes are on the crystal's structure and ground state.", "The crystal lies 6 meV per atom above another structure of this formula, one from the Materials Project in space group P2_1/c."]}, "run_times": {"this_property": ["The learned potential PET-OMat, relaxations of a supercell with a vacancy (111 atoms, 3 defect positions): 2.9 min on 16 vCPUs (AMD EPYC).", "r²SCAN relaxation in a fixed cell, 4 runs (4 k-points): from 39 s (112 atoms, 6 steps) to 50 s (111 atoms, 9 steps) on 16 vCPUs (AMD EPYC), summing to 3.0 min.", "r²SCAN single point, 9 runs: from 44 s (111 atoms, 4 k-points, spin-polarised) to 95 s (111 atoms, 16 k-points) on 16 vCPUs (AMD EPYC), summing to 9.9 min.", "r²SCAN single point, 2 runs (28 atoms): 14 s (16 k-points) and 28 s (64 k-points) on 4 vCPUs (AMD EPYC).", "Together these used 4.3 vCPU-hours.", "Its runs, timed or not, include those on the perfect crystal, but not any shared ones behind its element's energy."]}}